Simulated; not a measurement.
{"formula": "IrAs2", "space_group": "P2_1/c", "property": "relaxed structure and ground state", "method": {"name": "BLYP", "program": "dft", "in_general": "The crystal is relaxed with density functional theory in a plane-wave PAW code, using BLYP, a GGA functional, with spin. DFT starts from a learned potential's guess (PET-MAD or PET-OMat) where that lies near the starting structure, and from the starting structure too where the guess goes far. A few collinear magnetic orders are tried wherever a moment survives, and the relaxation keeps the starting symmetry unless such an order lowers it. All this is at 0 K, for perfectly ordered crystals, without zero-point energy, spin–orbit coupling, a Hubbard U or long-range dispersion forces."}, "values": {"volume_Å3_per_atom": 19.15, "density_g_per_cm3": 9.89, "formation_energy_eV_per_atom": -0.367, "band_gap_eV": 0.59, "least_direct_gap_eV": 0.67, "magnetic_order": "none"}, "structure": {"cell": {"a": 6.265, "b": 6.251, "c": 6.352, "beta": 112.49}, "sites": [["Ir", "4e", 0.2283, 0.0008, 0.2109], ["As", "4e", 0.1606, 0.1289, 0.8192], ["As", "4e", 0.3469, 0.6256, 0.128]], "relaxed_in": "BLYP", "starting_structure": "a measured one from the Crystallography Open Database", "before_relaxation": {"space_group": "P2_1/c", "cell": {"a": 6.055, "b": 6.072, "c": 6.159, "beta": 113.2}, "sites": [["Ir", "4e", 0.218, 0, 0.207], ["As", "4e", 0.162, 0.134, 0.818], ["As", "4e", 0.349, 0.625, 0.13]]}}, "measured": ["Measured at an unlisted temperature: a = 6.055 Å, b = 6.072 Å, c = 6.159 Å and β = 113.20° (Acta Chemica Scandinavica, 1971; COD 9009907). The relaxed volume is 10.4% larger. In the measured cell, the relaxed fractional coordinates put every atom within 0.06 Å of its measured place. One Ir atom's nearest Ir in the measured crystal lies at 2.86 Å, and in the relaxed one those two lie 3.08 Å apart. Either the calculation or the measurement may be at fault, since published coordinates are often much less sure than the cell."], "notes_on_the_results": {"notes": ["Relaxed IrAs₂: space group P2_1/c, 12 atoms in the primitive cell, 19.15 Å³ per atom, 9.89 g/cm³", "Neighbours: Ir has 6 As at 2.49 to 2.59 Å and 1 Ir at 3.08 Å [IrAs₆ octahedron, angles 81 to 104°]. As1 has 3 Ir (1 at 2.49 and 2 at 2.50 Å) and 1 As at 2.54 Å. As2 has 1 As at 2.54 Å and 3 Ir (1 at 2.57, 1 at 2.58 and 1 at 2.59 Å).", "Formation energy: −0.367 eV per atom, from fcc Ir (space group Fm-3m) and grey As (space group R-3m).", "Magnetism: no moments survive from a start with parallel spins.", "Band gap (BLYP): 0.59 eV, indirect, from a point near k = (0.37, 0.49, −0.55) to Γ. The least direct gap is 0.67 eV, at a point near k = (0.41, 0.48, −0.54). Here k is in the reciprocal axes of the conventional cell."]}, "run_times": {"this_calculation": ["BLYP single point, 3 runs (12 atoms): from 22 s (48 k-points, spin-polarised) to 30 s (192 k-points) on 4 vCPUs (Intel Xeon), summing to 76 s.", "BLYP relaxation (12 atoms, 96 k-points, 8 steps): 9 s on 16 vCPUs (Intel Xeon).", "BLYP single point with band energies (12 atoms, 96 k-points, bands at 180 k-points): 20 s on 16 vCPUs (AMD EPYC).", "BLYP single point with band energies, 5 runs (12 atoms, 96 k-points): from 20 s (bands at 17 k-points) to 29 s (bands at 37 k-points) on 4 vCPUs (Intel Xeon), summing to 2.1 min.", "Together these used 21 vCPU-minutes."]}}